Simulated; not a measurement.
{"property": "capture of carriers at a defect's level", "host": "silicon", "formula": "Si", "space_group": "Fd-3m", "defect": "an interstitial Mn", "symbol": "Mn_i", "level": "(+2/+1)", "series": ["Capture at the levels of Mn_i in silicon", "Capture at the (+2/+1) level of Mn_i in silicon, alone and with a neighbouring defect", "Capture at the (+2/+1) level of interstitials in silicon", "Capture at the (+2/+1) level of interstitial Mn, in several hosts"], "method": "Every value is calculated by DFT, and not measured, in our plane-wave PAW DFT code. Each is under its method's name: the screened hybrid HSE06; DD-r²SCAN, which is r²SCAN with a share of 1/ε∞ = 0.089 of unscreened exact exchange; the middle-range hybrid HISS; or plain r²SCAN, whose gap is too narrow. The cell has 216 sites, on r²SCAN's lattice, with a shifted 2×2×2 k-mesh and smooth cutoffs centred on 360 eV (HSE06 and HISS) and 480 eV (DD-r²SCAN and r²SCAN). Each charge's start came from a search of many sites, shapes and spins in r²SCAN and HSE06, on an earlier build. HSE06 relaxed those starts. To find two states that a downhill path joins, one charge's structure is then given the other charge and relaxed. Each method relaxed both states at those spins, and followed each along the line through the minima, with closed shells kept unpolarised. Lower electronic states were searched for at both minima's structures, and not at the other points. The points take a looser SCF tolerance than the default, which moved a test's energy by under 0.2 meV. Where the carrier leaves its orbital on the defect, the difference of the two curves is extended as a straight line. Levels have Kumagai and Oba's correction (Phys. Rev. B 89, 195205), and count from that method's own band edges. Cross-sections follow Alkauskas, Yan and Van de Walle (Phys. Rev. B 90, 075202), on each method's anharmonic curves. All take HSE06's electron–phonon coupling with the bands within 26 meV of the edge, uncorrected for the cell's charge, and a point charge's Sommerfeld factor at HSE06's harmonic mean mass. That analysis is by our own code. There is no spin–orbit coupling, dispersion term, vibrational entropy or narrowing of the gap by vibrations.", "lab_check": {"result": "This kind missed most of the marks that were set before it was compared with measurements. Only its levels passed. The figures are HSE06's, mostly for Si, Ge and GaN, and no gate oxide or silicon nitride was checked.", "levels": "Passed in HSE06 and DD-r²SCAN, and missed in the other two. 55 of 57 were found, and missed by 0.13 eV on average (10% of the gap), and by up to 0.67. DD-r²SCAN's missed by 0.13, HISS's by 0.18 and r²SCAN's by 0.28. Differences within a host missed by 0.14 eV, which is 90% of their mean size, though those over 0.2 eV had the right sign in 93% of pairs. The only three in oxides (Ga₂O₃ and ZnO) were all about 0.4 eV too shallow (34 to 71% of their depth). HSE06's gaps of GaN and AlN are 8% too narrow, and the other hybrids' 5 to 16% too wide. Oxides' gaps may be further off.", "relaxation_energies": "Missed. 20 were too large by 0.17 eV on average (53% of the measured mean), as an offset and not a factor, and the other hybrids' were larger still. In GaN about 0.07 eV of that comes from how the measured ones are defined. Changes within a host were good to 28%, and those over 0.1 eV had the right sign in 96% of pairs. Ten phonon energies were 37% too low, largely as they leave out the ions beyond the cell.", "light": "Missed. All 16 energies were too low, by 0.45 eV on average (17%; DD-r²SCAN's missed by 12% and HISS's by 11%) and by up to 1.3 in ZnO, though changes over 0.2 eV within a host all had the right sign. Ten widths in GaN were within 11% on average, but their order was unreliable.", "cross_sections": "Missed badly. 30 of 44 got a value. The 16 that release under three times their relaxation energy were off by a median factor of 10, and by up to 10⁵. The other 14 were off by a median factor of about 6,000, and by up to 10¹⁰ or more, nearly all too low, as were all 7 at attractive centres.", "barriers": "Missed. The cross-sections' own had a value for only 11, which missed by 0.02 eV on average, or as much as their size. Of the 16 classical barriers on the curves, 8 were under 0.1 eV, and the rest were 0.12 to 2.3 eV. So a high barrier or a small cross-section here doesn't show that the real capture is slow."}, "known_error": "A random sample, of 69 levels of 25 defects, was repeated in HSE06 in a cell about twice as large, at one k-point. In gaps over 2 eV the levels moved by 0.3% of the gap on average, the relaxation energies by 1.5% of their mean and the barriers by 5% of theirs. In narrower gaps those were 1.3%, 7% and 27%, the last mostly in a few cases. Cross-sections typically moved under twofold, but at worst by over 10⁵ (in Ge). By the later, fuller set of those repeats, about one in nine distances between the minima, and one in seven Huang–Rhys factors, moved by 10% or more. Searching 26 crossings in all coordinates changed their barriers by about 20% of their mean, and lowered 5 by over 0.1 eV. In a small cell, VASP's HSE06 repeated 172 sums of the two relaxation energies to 0.3% of their mean in the wider gaps, and to 0.5% in the narrower. In one more it ended in another electronic state, and was 55% higher. A barrier that rests on an extended curve is rough. Searching 61 defects again, with three times the random moves, found a lower state at 7 of their 183 stable charges (4%).", "definitions": "Q is the mass-weighted distance along the straight line from the higher charge's minimum (x = 0) to the lower's (x = 1). A charge's relaxation energy is its energy at the other's structure above its own minimum. Its phonon energy is from the cell's curvature along Q about that minimum, and its Huang–Rhys factor counts the phonons in its relaxation. A barrier on the curves is the least classical energy at which the two states meet, with the carrier at its band's edge. Tunnelling or a crossing off the line can make a real activation energy far lower, and a repulsive centre's field adds to it. Marcus's is (released − λ)²/4λ, for the mean relaxation energy λ, where the two are within twofold. A capture is inverted if it releases more than the final charge's relaxation energy. Light's energies are vertical ones, between the level and that band's edge. They're given where they lie in the gap and both charges keep the carrier on the defect, and don't show that it glows. A width is at half height, for a Gaussian. It takes one vibration along the line for all those in the cell, and so is narrower than they would give wherever soft and stiff ones both take part. A cross-section is for direct capture by many phonons alone, into one final structure, and is the coefficient over √(3kT/m), with the density-of-states mass. It leaves out capture through excited or hydrogen-like states, other vibrations, Auger capture and light, so a real one can be far larger. The carrier is taken to be in its band, though many oxides trap holes by themselves. A host's atom between the sites, with an empty site beside it, has sometimes just swung aside by about 1 Å, with its bonds whole. A small v is a vacancy.", "notes_with_values_in_HSE06_unless_they_name_another_method": ["Some of these results are doubtful; see the notes after them."], "band_gap_eV": {"HSE06": 1.14, "DD-r²SCAN": 1.15, "HISS": 1.42, "r²SCAN": 0.77}, "level_above_valence_band_eV": {"HSE06": 0.39, "DD-r²SCAN": 0.3, "HISS": 0.61, "r²SCAN": 0.03}, "distance_between_the_minima_u½Å": {"HSE06": 0.93, "DD-r²SCAN": 0.92, "HISS": 0.92, "r²SCAN": 0.93}, "longest_move_of_an_atom_Å": {"HSE06": 0.07, "DD-r²SCAN": 0.07, "HISS": 0.08, "r²SCAN": 0.07}, "states": [{"charge": 2, "net_spin_μB": 5, "structure_in_HSE06": "One Mn lies between the sites, with 10 Si at 2.48 to 2.77 Å.", "relaxation_energy_eV": {"HSE06": 0.08, "DD-r²SCAN": 0.08, "HISS": 0.09, "r²SCAN": 0.07}, "phonon_energy_meV": {"HSE06": 28, "DD-r²SCAN": 27, "HISS": 30, "r²SCAN": 25}, "Huang_Rhys_factor": {"HSE06": 3.0, "DD-r²SCAN": 2.8, "HISS": 3.1, "r²SCAN": 2.6}}, {"charge": 1, "net_spin_μB": 4, "structure_in_HSE06": "One Mn lies between the sites, with 10 Si at 2.40 to 2.78 Å.", "relaxation_energy_eV": {"HSE06": 0.08, "DD-r²SCAN": 0.07, "HISS": 0.08, "r²SCAN": 0.06}, "phonon_energy_meV": {"HSE06": 28, "DD-r²SCAN": 28, "HISS": 30, "r²SCAN": 26}, "Huang_Rhys_factor": {"HSE06": 2.7, "DD-r²SCAN": 2.7, "HISS": 2.8, "r²SCAN": 2.5}}], "electron_capture": {"reaction": "Mn_i(+2) + e⁻ → Mn_i(+1)", "centre": "attractive", "energy_released_eV": {"HSE06": 0.75, "DD-r²SCAN": 0.84, "HISS": 0.81, "r²SCAN": 0.75}, "barrier_rests_on_an_extended_curve_in": "HSE06, DD-r²SCAN, HISS and r²SCAN", "barrier_on_the_curves_eV": {"HSE06": 1.27, "DD-r²SCAN": 1.81, "HISS": 1.29, "r²SCAN": 1.61}, "Marcus's_barrier_eV": {"HSE06": 1.42, "DD-r²SCAN": 1.95, "HISS": 1.47, "r²SCAN": 1.78}, "emitted_light_eV": {"HSE06": 0.67, "DD-r²SCAN": 0.77, "HISS": 0.72, "r²SCAN": 0.68}, "its_width_at_0_K_eV": {"DD-r²SCAN": 0.1}, "absorbed_light_that_frees_the_carrier_eV": {"HSE06": 0.83, "DD-r²SCAN": 0.92, "HISS": 0.9}, "doubts_on_the_cross_section": "In HSE06 the capture releases over three times its relaxation energy, where one vibration gives far too little, and other routes usually take over. An attractive centre often captures much faster through its hydrogen-like states.", "direct_multiphonon_cross_section_at_300_K_cm²": {"HSE06": 1.2e-24, "DD-r²SCAN": "under 1e-24", "HISS": "under 1e-24", "r²SCAN": "under 1e-24"}, "in_HSE06": {"coupling_eV_per_u½Å": 0.022, "coupling_taken_at": "Mn_i(+1)", "Sommerfeld_factor_at_300_K": 15.0, "coefficient_at_300_K_cm³_per_s": 2.5e-17, "cross_section_cm²": {"150 K": "under 1e-24", "450 K": 1.1e-22}}}, "hole_capture": {"reaction": "Mn_i(+1) + h⁺ → Mn_i(+2)", "centre": "repulsive", "energy_released_eV": {"HSE06": 0.39, "DD-r²SCAN": 0.3, "HISS": 0.61, "r²SCAN": 0.03}, "barrier_on_the_curves_eV": {"HSE06": 0.27, "DD-r²SCAN": 0.16, "HISS": 0.66, "r²SCAN": 0.01}, "Marcus's_barrier_eV": {"HSE06": 0.3, "DD-r²SCAN": 0.17, "HISS": 0.78, "r²SCAN": 0.01}, "emitted_light_eV": {"HSE06": 0.31, "DD-r²SCAN": 0.23, "HISS": 0.52}, "its_width_at_0_K_eV": {"HSE06": 0.12, "DD-r²SCAN": 0.11, "HISS": 0.13}, "absorbed_light_that_frees_the_carrier_eV": {"HSE06": 0.47, "DD-r²SCAN": 0.38, "HISS": 0.7, "r²SCAN": 0.09}, "doubts_on_the_cross_section": "In HSE06 the capture releases over three times its relaxation energy, where one vibration gives far too little, and other routes usually take over.", "direct_multiphonon_cross_section_at_300_K_cm²": {"HSE06": 7.4e-19, "DD-r²SCAN": 6.6e-18, "HISS": 6.9e-22}, "its_range_among_the_hybrids_in_decades": 4.0, "in_HSE06": {"coupling_eV_per_u½Å": 0.027, "coupling_taken_at": "Mn_i(+1)", "Sommerfeld_factor_at_300_K": 0.042, "coefficient_at_300_K_cm³_per_s": 1.1e-11, "cross_section_cm²": {"150 K": 4.6e-20, "450 K": 4.2e-18}, "its_activation_energy_near_300_K_eV": 0.11}}, "agreement_between_methods": {"the_level_lies": {"in the gap's lower half": "HSE06, DD-r²SCAN, HISS and r²SCAN"}, "the_lower_barrier_on_the_curves_is": {"the hole's": "HSE06, DD-r²SCAN, HISS and r²SCAN"}, "the_electron's_capture_is": {"inverted": "HSE06, DD-r²SCAN, HISS and r²SCAN"}, "the_hole's_capture_is": {"inverted": "HSE06, DD-r²SCAN and HISS", "not inverted": "r²SCAN"}, "range_of_λ_among_the_hybrids_as_percent_of_its_mean": 15}, "atoms_in_HSE06": {"orbital_that_takes_the_carrier": "By Löwdin's projections at x = 0.5 and one k-point, which can make like atoms differ, it has 53% on Mn1 (mostly d), 6% on Si10 (mostly p), 6% on Si7 (mostly p) and 6% on Si6 (mostly p), and 4% on the half of the atoms that is furthest from the defect.", "bonds_and_near_distances_that_change_most_Å_from_+2_to_+1": ["Si2–Mn1 2.479 → 2.402", "Si9–Mn1 2.769 → 2.725", "Si8–Mn1 2.769 → 2.725", "Si5–Mn1 2.768 → 2.725", "Si4–Si10 2.426 → 2.385", "Si7–Si3 2.426 → 2.385"], "columns": "atom | place at x = 0, in Å from the defect's middle | move to x = 1, in Å | moments at x = 0 and 1, in μB", "nearest_atoms": ["Mn1 | 0.00 0.00 0.00 | 0.00 0.00 0.00 | 4.01 3.51", "Si1 | 1.43 1.43 -1.43 | 0.02 -0.02 0.02 | 0.08 0.06", "Si2 | 1.43 -1.43 1.43 | -0.04 0.04 -0.04 | 0.08 0.06", "Si3 | -1.43 1.43 1.43 | 0.02 -0.02 0.02 | 0.08 0.06", "Si4 | -1.43 -1.43 -1.43 | 0.02 -0.02 0.02 | 0.08 0.06", "Si5 | 0.00 2.77 0.00 | 0.00 -0.05 0.00 | 0.05 0.03", "Si6 | 2.77 0.00 0.00 | 0.01 0.01 -0.01 | 0.05 0.01", "Si7 | 0.00 0.00 2.77 | -0.01 0.01 0.01 | 0.05 0.01", "Si8 | 0.00 0.00 -2.77 | 0.00 0.00 0.05 | 0.05 0.03", "Si9 | -2.77 0.00 0.00 | 0.05 0.00 0.00 | 0.05 0.03", "Si10 | 0.00 -2.77 0.00 | -0.01 -0.02 -0.01 | 0.05 0.01", "Si11 | 2.79 -2.79 2.79 | -0.04 0.04 -0.04 | 0.02 0.01"]}, "curves_in_HSE06": {"columns": "x | Q in u½Å | the cell's energy in eV above its own minimum, of Mn_i(+2) | of Mn_i(+1). Brackets mark a point that the curve leaves out, as one charge's electrons are changing their state there or before it, and a dash one that wasn't obtained.", "points": ["-6.22 | -5.77 | 2.582 | –", "-4.45 | -4.13 | 1.382 | –", "-2.83 | -2.62 | 0.583 | –", "-1.32 | -1.22 | 0.133 | (0.243)", "0.00 | 0.00 | 0.000 | (0.077)", "0.25 | 0.23 | 0.005 | 0.045", "0.50 | 0.46 | 0.020 | 0.020", "0.75 | 0.70 | 0.046 | 0.005", "1.00 | 0.93 | 0.082 | 0.000", "2.31 | 2.15 | 0.460 | 0.150", "3.60 | 3.34 | 1.168 | 0.622", "4.83 | 4.48 | 2.197 | 1.424", "6.05 | 5.62 | (3.464) | 2.628"]}, "host_crystal": {"primitive_cell_Å": ["0.0000 2.7221 -2.7221", "-2.7221 -2.7221 0.0000", "0.0000 2.7221 2.7221"], "supercell_matrix": [[-3, -6, -3], [-3, 0, 3], [-3, 0, -3]], "nearest_image_Å": 16.3, "means_over_directions_in_HSE06": {"optical_permittivity": 11.22, "static_permittivity": 11.2}, "masses_of_one_band_and_valley_in_HSE06": {"electron": {"density_of_states": 0.32, "harmonic_mean": 0.26}, "hole": {"density_of_states": 0.57, "harmonic_mean": 0.22}}}, "notes_on_the_results": {"notes_with_values_in_HSE06_unless_they_name_another_method": ["In HSE06, HISS and r²SCAN the carrier changes its orbital on the defect between the minima. The curves keep to one orbital, so barriers beyond that change are less sure."]}, "run_times": ["HSE06 relaxation and search for lower electronic states in our DFT code, 3 runs (217 atoms): 60 to 93 s each on one H200.", "HSE06 in our DFT code: both charges' relaxations, the points of both curves, and the searches for lower electronic states (217 atoms): 557 s on one H200.", "HSE06 relaxation of the perfect supercell, and band edges in the primitive cell, in our DFT code (216 atoms): 15 s on one H200.", "HSE06 electron–phonon couplings with the band edges in our DFT code (217 atoms): 305 s on one H200.", "DD-r²SCAN in our DFT code: both charges' relaxations, the points of both curves, and the searches for lower electronic states (217 atoms): 1,090 s on one H200.", "DD-r²SCAN relaxation of the perfect supercell, and band edges in the primitive cell, in our DFT code (216 atoms): 21 s on one H100.", "HISS in our DFT code: both charges' relaxations, the points of both curves, and the searches for lower electronic states (217 atoms): 744 s on one H200.", "HISS relaxation of the perfect supercell, and band edges in the primitive cell, in our DFT code (216 atoms): 27 s on one H200.", "r²SCAN in our DFT code: both charges' relaxations, the points of both curves, and the searches for lower electronic states (217 atoms): 5,037 s on 32 vCPUs (Intel Xeon).", "r²SCAN relaxation of the perfect supercell, and band edges in the primitive cell, in our DFT code (216 atoms): 62 s on 32 vCPUs (AMD EPYC)."]}